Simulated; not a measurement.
{"formula": "C24H10Br2F8N4", "space_group": "P-1", "property": "refractive index and optical absorption", "method": {"name": "r²SCAN+rVV10 by independent particles, moved to HSE06's gap, without excitons, local fields, phonons or spin–orbit coupling", "program": "dft", "known_error": "In our tests on three crystals of molecules or rare-gas atoms the refractive index was 6 to 9% too high, partly because their relaxed cells are denser than the measured ones."}, "notes": ["Local fields, which are strong in a molecule or a molecular ion, would lower the index most along its bonds, and can halve the birefringence.", "The onsets rest on HSE06's gap, which is too narrow in such crystals, and leave out excitons, which lower a real edge and so take back much of that error, or reverse it. In our two tests, that gap lay 0.3 and 0.4 eV above the measured edge of absorption.", "Coordinates of k are in the reciprocal axes of the conventional cell.", "The remaining notes are on the crystal's structure and ground state.", "In a crystal of molecules, the gap in r²SCAN+rVV10 was typically 35 to 45% narrower than by G₀W₀ in our tests."], "structure": {"cell": {"a": 5.991, "b": 8.033, "c": 11.905, "alpha": 71.67, "beta": 84.94, "gamma": 80.83}, "sites": [["C", "2i", 0.0146, 0.0764, 0.4577], ["C", "2i", 0.0112, 0.9974, 0.8278], ["C", "2i", 0.0381, 0.1402, 0.0725], ["C", "2i", 0.1126, 0.6266, 0.6782], ["C", "2i", 0.1212, 0.7139, 0.9736], ["C", "2i", 0.1612, 0.7742, 0.5839], ["C", "2i", 0.2277, 0.9854, 0.7761], ["C", "2i", 0.2835, 0.4868, 0.7191], ["C", "2i", 0.3416, 0.7002, 0.9221], ["C", "2i", 0.3825, 0.7692, 0.5346], ["C", "2i", 0.3881, 0.8411, 0.8219], ["C", "2i", 0.4599, 0.3775, 0.4194], ["H", "2i", 0.0554, 0.378, 0.2798], ["H", "2i", 0.1803, 0.0939, 0.4145], ["H", "2i", 0.2508, 0.3724, 0.7931], ["H", "2i", 0.2885, 0.3852, 0.4578], ["H", "2i", 0.4313, 0.8765, 0.4602], ["N", "2i", 0.4781, 0.4341, 0.0432], ["N", "2i", 0.4939, 0.4835, 0.672], ["Br", "2i", 0.2052, 0.8039, 0.2363], ["F", "2i", 0.0587, 0.5892, 0.0689], ["F", "2i", 0.2422, 0.1324, 0.0178], ["F", "2i", 0.2829, 0.1132, 0.6798], ["F", "2i", 0.4085, 0.1652, 0.2328]], "relaxed_in": "r²SCAN+rVV10", "starting_structure": "a measured one from the Crystallography Open Database"}, "values": {"refractive_index_at_long_wavelengths": 1.91, "electronic_permittivity": 3.81, "refractive_index_at_589_nm": 2.07, "refractive_index_at_589_nm_by_polarisation": {"at 36° from c": 1.5, "at 40° from a": 1.93, "at 49° from b": 2.78}, "birefringence_at_long_wavelengths": 0.921, "birefringence_at_589_nm": 1.278, "abbe_number": 5.5, "onset_of_direct_absorption_at_1_per_μm_eV": 2.97, "onset_above_band_gap_eV": 0.16, "onset_of_direct_absorption_at_10_per_μm_eV": 3.01, "direct_absorption_at_589_nm_per_μm": 0, "efficiency_of_an_ideal_solar_cell_0.5_μm_thick_by_direct_absorption_percent": 5.3}, "ground_state": {"method": "r²SCAN+rVV10", "program": "dft", "energy_above_hull_meV_per_atom": 380, "magnetic_order": "none"}, "notes_on_the_results": {"notes": ["Every transition is moved up by 0.76 eV, which makes the least direct gap 2.84 eV, as in HSE06. The band gap in HSE06 is 2.81 eV, and without phonons nothing is absorbed between the two.", "The transition across r²SCAN+rVV10's least direct gap, at the zone-boundary point k = (0.5, 0, 0.5), is forbidden or nearly so: its Kane energy 2|p|²/m is under 0.01 eV. The first transition at that point whose mean Kane energy is 1 eV or more lies 0.32 eV higher.", "Some polarisation reaches 1 per μm at 2.86 eV, and at 3.94 eV all of them do, a spread of 1.08 eV. The first polarisation lies at 51° from b and the last at 34° from a, 83° apart. In between, the strongest absorption falls back to 0.97 per μm, at 2.96 eV.", "Up to 10 eV, the mean ε₂, smoothed by 0.1 eV, has 6 peaks, of which the lowest in energy and the most prominent are 8.7 at 3.1 eV, 4.1 at 3.7 eV, 1.1 at 4.6 eV and 5.4 at 6.2 eV.", "The mean indices, the absorption, its onsets and the efficiency are from n and k averaged over the three principal polarisations, whose permittivities are the eigenvalues of the complex tensor. The electronic permittivity is the mean of those eigenvalues in the static limit, and so needn't be the mean index squared.", "Sunlight (AM1.5G) offers 3.0 mA/cm² above the band gap of 2.81 eV, of which a film 500 nm thick on a mirror, with no reflection at its front, absorbs 2.3. With only the radiative loss of a perfect absorber with that gap, a film's efficiency would be 5.3%.", "The remaining notes are on the crystal's structure and ground state.", "Its volume ends 6% smaller than in the measured structure from which it began. The calculation leaves out thermal and zero-point expansion."]}, "run_times": {"this_property": ["HSE06 single point with band energies (48 atoms, 24 k-points, bands at 4 k-points): 25 s on 32 vCPUs (AMD EPYC).", "r²SCAN+rVV10 single point with independent-particle optics (48 atoms, 36 k-points, 18-point k-mesh for the optics, 222 bands, k·p interpolation between the k-points): 31 s on 16 vCPUs (AMD EPYC).", "r²SCAN+rVV10 single point with independent-particle optics (48 atoms, 36 k-points, 1 k-point for the optics, 64 empty bands): 30 s on 16 vCPUs (AMD EPYC).", "Together these used 30 vCPU-minutes."]}}